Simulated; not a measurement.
{"formula": "Ca3Ag5Ga6", "space_group": "Immm", "property": "plasma frequency and Fermi velocity", "method": {"name": "r²SCAN", "program": "The DFT code and BoltzTraP2 26.3.1", "known_error": "In our tests on 28 metals, its plasma frequencies missed the measured ones by 13% in the median and were mostly too high, most of all in the magnets Fe and FeSn, at 1.7 and 2.6 times the measured."}, "notes": ["BoltzTraP2 interpolated the bands from 818 irreducible k-points. The sums over the Fermi surface are at 300 K, without spin–orbit coupling. The plasma frequency is Drude's, unscreened. All electrons are taken to have one mean free path λ, which isn't calculated. Correlations that make electrons heavier are left out."], "values": {"plasma_frequency_eV": 4.36, "rms_fermi_velocity_1e5_m_per_s": 6.4, "resistivity_times_mean_free_path_1e-16_ohm_m2": 18.2, "lowest_plasma_frequency_eV": 3.32, "highest_plasma_frequency_eV": 5.31, "resistivity_times_mean_free_path_along_best_axis_1e-16_ohm_m2": 13.0, "resistivity_times_mean_free_path_along_worst_axis_1e-16_ohm_m2": 27.8}, "structure": {"cell": {"a": 4.298, "b": 9.997, "c": 13.069}, "sites": [["Ca", "2a", 0, 0, 0], ["Ca", "4i", 0, 0, 0.3055], ["Ag", "2d", 0.5, 0, 0.5], ["Ag", "8l", 0, 0.359, 0.3307], ["Ga", "4h", 0, 0.2053, 0.5], ["Ga", "8l", 0, 0.2862, 0.1275]], "relaxed_in": "r²SCAN", "starting_structure": "a calculated one from the Alexandria database"}, "ground_state": {"method": "r²SCAN", "program": "dft", "energy_above_hull_meV_per_atom": 81, "magnetic_order": "none"}, "notes_on_the_results": {"notes": ["The plasma frequency is 5.31 eV along a, 4.21 along c and 3.32 along b, with a root mean square of 4.36. On their own k-mesh, these sums have 0.36 states per eV and atom at the Fermi level.", "The resistivity times λ is 13.0 × 10⁻¹⁶ Ω m² along a, 19.1 along c and 27.8 along b, with a harmonic mean of 18.2."]}, "run_times": {"this_property": ["r²SCAN single point with band energies, 7 runs (14 atoms, 160 k-points): from 17 s (bands at 54 k-points) to 80 s (bands at 818 k-points) on 16 vCPUs, summing to 4.7 min.", "BoltzTraP2, band interpolation and Boltzmann transport, 4 runs (14 atoms): from 4 s (7 bands, 54 irreducible k-points) to 7 s (8 bands, 818 irreducible k-points) on 4 vCPUs (AMD EPYC), summing to 24 s.", "Together these used 77 vCPU-minutes."]}}